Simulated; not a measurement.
{"formula": "EuAu2Ge2", "space_group": "I4/mmm", "property": "magnetic ordering temperature, exchange couplings and magnons", "method": {"name": "r²SCAN+U (U = 5.4 eV on Eu) linear response, with a classical Monte Carlo", "program": "The DFT code and UppASD 6.0.2"}, "notes": ["These values belong to the calculated collinear order, which may well not be the real one, and another order would have others.", "The spins are turned slightly, with all the electrons free to relax, and the energy is mapped on E = −Σ J e·e over pairs of unit vectors, so a positive J favours parallel spins.", "The model leaves out anisotropy, which can hold a collinear order against a small gain.", "The Curie–Weiss temperature is much rougher than an ordering temperature, and can have the wrong sign where couplings compete.", "A coupling's neighbours are the number of such pairs that an atom of its first site has, on average.", "The values leave out spin–orbit coupling.", "The remaining notes are on the crystal's structure and ground state.", "r²SCAN puts Eu's filled 4f levels too high, which narrows the gap of a compound of divalent Eu or closes it, and its volume can be 5% too small.", "r²SCAN can choose the wrong magnetic order in a metal."], "caution": "Some of these results are doubtful; see the notes after them.", "structure": {"cell": {"a": 4.477, "c": 10.39}, "sites": [["Eu", "2a", 0, 0, 0], ["Au", "4d", 0, 0.5, 0.25], ["Ge", "4e", 0, 0, 0.3817]], "relaxed_in": "r²SCAN", "starting_structure": "a calculated one from the Materials Project"}, "values": {"neel_temperature_K": null, "mean_field_temperature_K": null, "curie_weiss_temperature_K": -35, "model_keeps_the_order": false, "magnon_bandwidth_meV": null, "mean_spins_with_what_they_induce_μB": {"Eu": 7.06}, "chief_couplings": [{"pair": "Eu–Eu", "distance_Å": 4.48, "neighbours": 4, "spins": "half opposed", "J_meV": -0.58}, {"pair": "Eu–Eu", "distance_Å": 6.08, "neighbours": 8, "spins": "half opposed", "J_meV": -0.16}, {"pair": "Eu–Eu", "distance_Å": 6.33, "neighbours": 4, "spins": "opposed", "J_meV": -0.73}, {"pair": "Eu–Eu", "distance_Å": 8.78, "neighbours": 16, "spins": "half opposed", "J_meV": -0.09}, {"pair": "Eu–Eu", "distance_Å": 8.95, "neighbours": 4, "spins": "parallel", "J_meV": -0.07}, {"pair": "Eu–Eu", "distance_Å": 12.17, "neighbours": 8, "spins": "parallel", "J_meV": -0.06}]}, "ground_state": {"method": "r²SCAN", "program": "dft", "energy_above_hull_meV_per_atom": 0, "magnetic_order": "antiferromagnetic"}, "notes_on_the_results": {"notes": ["Europium's couplings are weak, so they can be sensitive to the PAW data, to the U, and to the orbitals on which that acts, which here are orthogonalised pseudo-atomic ones.", "In this calculation it is a metal.", "All of one atom's couplings add up to: Eu +1.73 meV. In such a sum each counts as positive where it favours this order. The model fades them out between 12 and 24 Å, and each sum is of the faded ones, though the chief couplings are given whole. Couplings that aren't listed change these sums markedly. In the model, parallel spins lie 5.4 meV per spin above this order, with the structure held.", "Cooled in UppASD, the model ends in a spiral or canted state, 0.49 meV per spin below this order. That gain is 35.8% of the cooled state's energy. In that state the Eu–Eu pairs at 8.78 Å that are opposed in this order have a mean cosine of +0.07, and the Eu–Eu pairs at 12.17 Å that are parallel in this order have a mean cosine of −0.88.", "In a classical Monte Carlo (UppASD) the cooled state orders at 5.2 K, against 10 K in mean field. Since that state isn't the collinear order that was calculated, neither of its temperatures is given as a value. Couplings from small turns may not hold so far from the calculated order, so they suggest only that turning some spins would lower it.", "The response is on a k-mesh of 540 points, with a smearing of 0.1 eV.", "A metal's distant couplings converge slowly. In our test on 142 metals of up to 16 atoms, by the force theorem, a k-mesh 1.5 times as fine, with the couplings faded out by 36 Å, changed the mean-field temperature by a median 1%. It changed those stiffnesses and magnon speeds that we would give as values by a median 3%, and one in ten by over 14%, and it reversed the order's stability against small turns in 9 of the metals.", "The remaining notes are on the crystal's structure and ground state.", "Spin–orbit coupling takes the ground state's density of states at the Fermi level from 0.44 to 0.55 per eV per atom."]}, "run_times": {"this_property": ["r²SCAN+U single point (10 atoms, 72 k-points, spin-polarised, light settings): 20 s on 4 vCPUs (AMD EPYC).", "r²SCAN+U single point with exchange couplings (10 atoms, 540 k-points, spin-polarised): 23 min on 16 vCPUs (Intel Xeon).", "UppASD, classical Heisenberg Monte Carlo temperature scan with the model's ground state (2 spins and 548 couplings per cell, supercells of some thousands of spins): 2.9 min on 2 vCPUs (AMD EPYC).", "Together these used 6.3 vCPU-hours."]}}